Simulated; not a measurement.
{"material": "amorphous Hf₀.₇Y₀.₃O₁.₈₅ on GaN", "family": "amorphous insulators on GaN and silicon carbide", "design": {"channel": "GaN", "host": "Hf", "guest": "Y", "share": 0.3, "nitrogen": 0}, "what": "one periodic stack of amorphous Hf₀.₇Y₀.₃O₁.₈₅ and GaN(0001), with two interfaces", "formula": "Ga120Hf28Y12H18N120O83", "method": "Quenched from the melt with the learned potential PET-MAD, and partly relaxed in r²SCAN with the channel's inner planes held. The barriers use this stack's line-up, HSE06 edges for the channel, and dielectric-dependent PBE0 edges for the vibrating glass. The channel is two mirrored halves, whose backs are capped with hydrogen and face each other across a gap.", "check_against_measurements": {"summary": "Barriers for holes were compared with 18 photoemission values from three groups, mostly of simple oxides on GaN. A change of insulator within one group's values was 0.63 eV off, against 1.03 eV for predicting no change, but among the metal oxides alone it was hardly better than predicting no change. Barriers for electrons failed the same check (1.6 eV off, no better than no change), and oxynitrides, the interface's own dipole and the other properties are unchecked.", "properties": {"barrier for holes": {"bar": "missed, with an error in a change of 0.63 eV, where 0.5 was allowed and predicting no change gives 1.03", "least_change_taken_as_resolved": "0.65 eV"}}, "failed": {"barrier for electrons": "an error in a change of 1.63 eV, against a bar of 0.50 and 1.60 for predicting no change"}}, "known_limit": "Against 12 measured cases on GaN and SiC, ten of this method's conduction edges were within about 0.8 eV, as often high as low. MgO's was about 3 eV too low, and that of an oxide of Al and Ti 1.5 eV too high. So a change in the barrier for electrons between insulators was no better than predicting none.", "caveats": ["By our own rule, a cell is partly crystallised if its cations' strongest Bragg peak is over half a perfect crystal's. Glassy ones have 0.15 to 0.4 of it, and some lie between.", "The hybrid's gaps of these glasses can miss those of real films by about 2 eV either way. Silica's is 9.9 eV against a measured 8.9 (Afanas'ev and Stesmans, 2000), and MgO's barriers on GaN are 2.3 eV for holes and 0.1 for electrons, against a measured 1.2 and 2.8 (Supardan and colleagues, 2019)."], "against_photoemission": "This very pair wasn't compared. In the check's HfO₂ on GaN, the barrier for holes is 0.31 eV above the median of 2 series of measurements (whose values span 1.3 eV). This design may miss by another amount.", "quench_ps": 13.8, "partly_crystallised": false, "strongest_bragg_peak_of_the_cations": 0.353, "barriers_ev": {"electrons": 1.892, "holes": 1.142}, "r2scan_gap_at_one_k_point_ev": 2.424, "largest_force_left_ev_angstrom": 0.067, "structure_from_learned_potential": {"lattice_angstrom": [[9.567, 5.524, 0.0], [-9.567, 5.524, 0.0], [0.0, 0.0, 46.727]], "sites_fractional": [["Ga", 0.006, 0.51, 0.5987], ["Ga", 0.1708, 0.8448, 0.6009], ["Ga", 0.9986, 0.0008, 0.6019], ["Ga", 0.1683, 0.3398, 0.6012], ["Ga", 0.3391, 0.674, 0.6], ["Ga", 0.337, 0.1794, 0.6032], ["Ga", 0.5058, 0.5133, 0.6014], ["Ga", 0.6738, 0.8413, 0.6004], ["Ga", 0.5036, 0.006, 0.5931], ["Ga", 0.6688, 0.3398, 0.6009], ["Ga", 0.8323, 0.6642, 0.601], ["Ga", 0.8389, 0.1714, 0.6008], ["N", 0.1744, 0.6794, 0.5865], ["N", 0.3388, 0.0131, 0.5873], ["N", 0.1661, 0.1697, 0.5881], ["N", 0.3346, 0.5054, 0.5868], ["N", 0.5062, 0.84, 0.5857], ["N", 0.5018, 0.3427, 0.5877], ["N", 0.6703, 0.6744, 0.5865], ["N", 0.8378, 0.0062, 0.5864], ["N", 0.6725, 0.1721, 0.5867], ["N", 0.8355, 0.5001, 0.5858], ["N", 0.0001, 0.8353, 0.5875], ["N", 0.003, 0.339, 0.5866], ["Ga", 0.1679, 0.6686, 0.5449], ["Ga", 0.332, 0.0018, 0.5445], ["Ga", 0.1662, 0.1668, 0.5458], ["Ga", 0.3334, 0.5001, 0.5451], ["Ga", 0.5009, 0.8325, 0.5439], ["Ga", 0.4997, 0.3345, 0.5457], ["Ga", 0.667, 0.6672, 0.5451], ["Ga", 0.8343, 0.0007, 0.545], ["Ga", 0.6697, 0.1694, 0.5443], ["Ga", 0.8335, 0.5001, 0.5447], ["Ga", 0.9993, 0.8333, 0.5455], ["Ga", 0.0009, 0.334, 0.545], ["N", 0.0, 0.5, 0.5312], ["N", 0.1667, 0.8333, 0.5312], ["N", 0.0, 0.0, 0.5312], ["N", 0.1667, 0.3333, 0.5312], ["N", 0.3333, 0.6667, 0.5312], ["N", 0.3333, 0.1667, 0.5312], ["N", 0.5, 0.5, 0.5312], ["N", 0.6667, 0.8333, 0.5312], ["N", 0.5, 0.0, 0.5312], ["N", 0.6667, 0.3333, 0.5312], ["N", 0.8333, 0.6667, 0.5312], ["N", 0.8333, 0.1667, 0.5312], ["Ga", 0.0, 0.5, 0.4893], ["Ga", 0.1667, 0.8333, 0.4893], ["Ga", 0.0, 0.0, 0.4893], ["Ga", 0.1667, 0.3333, 0.4893], ["Ga", 0.3333, 0.6667, 0.4893], ["Ga", 0.3333, 0.1667, 0.4893], ["Ga", 0.5, 0.5, 0.4893], ["Ga", 0.6667, 0.8333, 0.4893], ["Ga", 0.5, 0.0, 0.4893], ["Ga", 0.6667, 0.3333, 0.4893], ["Ga", 0.8333, 0.6667, 0.4893], ["Ga", 0.8333, 0.1667, 0.4893], ["N", 0.1667, 0.6667, 0.4756], ["N", 0.3333, 1.0, 0.4756], ["N", 0.1667, 0.1667, 0.4756], ["N", 0.3333, 0.5, 0.4756], ["N", 0.5, 0.8333, 0.4756], ["N", 0.5, 0.3333, 0.4756], ["N", 0.6667, 0.6667, 0.4756], ["N", 0.8333, 1.0, 0.4756], ["N", 0.6667, 0.1667, 0.4756], ["N", 0.8333, 0.5, 0.4756], ["N", 0.0, 0.8333, 0.4756], ["N", 1.0, 0.3333, 0.4756], ["Ga", 0.1667, 0.6667, 0.4337], ["Ga", 0.3333, 1.0, 0.4337], ["Ga", 0.1667, 0.1667, 0.4337], ["Ga", 0.3333, 0.5, 0.4337], ["Ga", 0.5, 0.8333, 0.4337], ["Ga", 0.5, 0.3333, 0.4337], ["Ga", 0.6667, 0.6667, 0.4337], ["Ga", 0.8333, 1.0, 0.4337], ["Ga", 0.6667, 0.1667, 0.4337], ["Ga", 0.8333, 0.5, 0.4337], ["Ga", 0.0, 0.8333, 0.4337], ["Ga", 1.0, 0.3333, 0.4337], ["N", 0.0, 0.5, 0.42], ["N", 0.1667, 0.8333, 0.42], ["N", 0.0, 0.0, 0.42], ["N", 0.1667, 0.3333, 0.42], ["N", 0.3333, 0.6667, 0.42], ["N", 0.3333, 0.1667, 0.42], ["N", 0.5, 0.5, 0.42], ["N", 0.6667, 0.8333, 0.42], ["N", 0.5, 0.0, 0.42], ["N", 0.6667, 0.3333, 0.42], ["N", 0.8333, 0.6667, 0.42], ["N", 0.8333, 0.1667, 0.42], ["Ga", 0.0, 0.5, 0.3781], ["Ga", 0.1667, 0.8333, 0.3781], ["Ga", 0.0, 0.0, 0.3781], ["Ga", 0.1667, 0.3333, 0.3781], ["Ga", 0.3333, 0.6667, 0.3781], ["Ga", 0.3333, 0.1667, 0.3781], ["Ga", 0.5, 0.5, 0.3781], ["Ga", 0.6667, 0.8333, 0.3781], ["Ga", 0.5, 0.0, 0.3781], ["Ga", 0.6667, 0.3333, 0.3781], ["Ga", 0.8333, 0.6667, 0.3781], ["Ga", 0.8333, 0.1667, 0.3781], ["N", 0.1667, 0.6667, 0.3644], ["N", 0.3333, 1.0, 0.3644], ["N", 0.1667, 0.1667, 0.3644], ["N", 0.3333, 0.5, 0.3644], ["N", 0.5, 0.8333, 0.3644], ["N", 0.5, 0.3333, 0.3644], ["N", 0.6667, 0.6667, 0.3644], ["N", 0.8333, 1.0, 0.3644], ["N", 0.6667, 0.1667, 0.3644], ["N", 0.8333, 0.5, 0.3644], ["N", 0.0, 0.8333, 0.3644], ["N", 1.0, 0.3333, 0.3644], ["H", 0.3333, 1.0, 0.3426], ["H", 0.1667, 0.1667, 0.3426], ["H", 0.3333, 0.5, 0.3426], ["H", 0.5, 0.8333, 0.3426], ["H", 0.6667, 0.6667, 0.3426], ["H", 0.6667, 0.1667, 0.3426], ["H", 0.8333, 0.5, 0.3426], ["H", 0.0, 0.8333, 0.3426], ["H", 1.0, 0.3333, 0.3426], ["Ga", 0.9997, 0.4988, 0.0021], ["Ga", 0.169, 0.831, 0.997], ["Ga", 0.9977, 0.0013, 0.0], ["Ga", 0.1684, 0.3289, 0.0017], ["Ga", 0.3316, 0.6632, 0.9995], ["Ga", 0.3351, 0.1614, 0.0013], ["Ga", 0.4995, 0.498, 0.998], ["Ga", 0.67, 0.8315, 0.9997], ["Ga", 0.4978, 0.9908, 0.9999], ["Ga", 0.6653, 0.3326, 0.0033], ["Ga", 0.8341, 0.6656, 0.9984], ["Ga", 0.8282, 0.1642, 0.0008], ["N", 0.1673, 0.6666, 0.0137], ["N", 0.3329, 0.9942, 0.0137], ["N", 0.1674, 0.1617, 0.0141], ["N", 0.3354, 0.4991, 0.0135], ["N", 0.5011, 0.8272, 0.0134], ["N", 0.4976, 0.3338, 0.0142], ["N", 0.6663, 0.6617, 0.0126], ["N", 0.8322, 0.9992, 0.0145], ["N", 0.661, 0.162, 0.0143], ["N", 0.8334, 0.5014, 0.0146], ["N", 0.0002, 0.8327, 0.0118], ["N", 0.9996, 0.3294, 0.0137], ["Ga", 0.1675, 0.6678, 0.0553], ["Ga", 0.333, 0.9986, 0.0553], ["Ga", 0.1666, 0.1655, 0.0558], ["Ga", 0.3346, 0.5007, 0.0553], ["Ga", 0.5004, 0.8325, 0.0553], ["Ga", 0.4992, 0.3341, 0.0558], ["Ga", 0.6666, 0.6656, 0.0549], ["Ga", 0.8333, 0.9997, 0.0558], ["Ga", 0.6656, 0.1653, 0.0559], ["Ga", 0.8337, 0.5012, 0.056], ["Ga", 0.0004, 0.8331, 0.0545], ["Ga", 0.9998, 0.3325, 0.0557], ["N", 0.0, 0.5, 0.0693], ["N", 0.1667, 0.8333, 0.0693], ["N", 0.0, 0.0, 0.0693], ["N", 0.1667, 0.3333, 0.0693], ["N", 0.3333, 0.6667, 0.0693], ["N", 0.3333, 0.1667, 0.0693], ["N", 0.5, 0.5, 0.0693], ["N", 0.6667, 0.8333, 0.0693], ["N", 0.5, 0.0, 0.0693], ["N", 0.6667, 0.3333, 0.0693], ["N", 0.8333, 0.6667, 0.0693], ["N", 0.8333, 0.1667, 0.0693], ["Ga", 0.0, 0.5, 0.1112], ["Ga", 0.1667, 0.8333, 0.1112], ["Ga", 0.0, 0.0, 0.1112], ["Ga", 0.1667, 0.3333, 0.1112], ["Ga", 0.3333, 0.6667, 0.1112], ["Ga", 0.3333, 0.1667, 0.1112], ["Ga", 0.5, 0.5, 0.1112], ["Ga", 0.6667, 0.8333, 0.1112], ["Ga", 0.5, 0.0, 0.1112], ["Ga", 0.6667, 0.3333, 0.1112], ["Ga", 0.8333, 0.6667, 0.1112], ["Ga", 0.8333, 0.1667, 0.1112], ["N", 0.1667, 0.6667, 0.1249], ["N", 0.3333, 1.0, 0.1249], ["N", 0.1667, 0.1667, 0.1249], ["N", 0.3333, 0.5, 0.1249], ["N", 0.5, 0.8333, 0.1249], ["N", 0.5, 0.3333, 0.1249], ["N", 0.6667, 0.6667, 0.1249], ["N", 0.8333, 1.0, 0.1249], ["N", 0.6667, 0.1667, 0.1249], ["N", 0.8333, 0.5, 0.1249], ["N", 0.0, 0.8333, 0.1249], ["N", 1.0, 0.3333, 0.1249], ["Ga", 0.1667, 0.6667, 0.1667], ["Ga", 0.3333, 1.0, 0.1667], ["Ga", 0.1667, 0.1667, 0.1667], ["Ga", 0.3333, 0.5, 0.1667], ["Ga", 0.5, 0.8333, 0.1667], ["Ga", 0.5, 0.3333, 0.1667], ["Ga", 0.6667, 0.6667, 0.1667], ["Ga", 0.8333, 1.0, 0.1667], ["Ga", 0.6667, 0.1667, 0.1667], ["Ga", 0.8333, 0.5, 0.1667], ["Ga", 0.0, 0.8333, 0.1667], ["Ga", 1.0, 0.3333, 0.1667], ["N", 0.0, 0.5, 0.1804], ["N", 0.1667, 0.8333, 0.1804], ["N", 0.0, 0.0, 0.1804], ["N", 0.1667, 0.3333, 0.1804], ["N", 0.3333, 0.6667, 0.1804], ["N", 0.3333, 0.1667, 0.1804], ["N", 0.5, 0.5, 0.1804], ["N", 0.6667, 0.8333, 0.1804], ["N", 0.5, 0.0, 0.1804], ["N", 0.6667, 0.3333, 0.1804], ["N", 0.8333, 0.6667, 0.1804], ["N", 0.8333, 0.1667, 0.1804], ["Ga", 0.0, 0.5, 0.2223], ["Ga", 0.1667, 0.8333, 0.2223], ["Ga", 0.0, 0.0, 0.2223], ["Ga", 0.1667, 0.3333, 0.2223], ["Ga", 0.3333, 0.6667, 0.2223], ["Ga", 0.3333, 0.1667, 0.2223], ["Ga", 0.5, 0.5, 0.2223], ["Ga", 0.6667, 0.8333, 0.2223], ["Ga", 0.5, 0.0, 0.2223], ["Ga", 0.6667, 0.3333, 0.2223], ["Ga", 0.8333, 0.6667, 0.2223], ["Ga", 0.8333, 0.1667, 0.2223], ["N", 0.1667, 0.6667, 0.236], ["N", 0.3333, 1.0, 0.236], ["N", 0.1667, 0.1667, 0.236], ["N", 0.3333, 0.5, 0.236], ["N", 0.5, 0.8333, 0.236], ["N", 0.5, 0.3333, 0.236], ["N", 0.6667, 0.6667, 0.236], ["N", 0.8333, 1.0, 0.236], ["N", 0.6667, 0.1667, 0.236], ["N", 0.8333, 0.5, 0.236], ["N", 0.0, 0.8333, 0.236], ["N", 1.0, 0.3333, 0.236], ["H", 0.3333, 1.0, 0.2579], ["H", 0.1667, 0.1667, 0.2579], ["H", 0.3333, 0.5, 0.2579], ["H", 0.5, 0.8333, 0.2579], ["H", 0.6667, 0.6667, 0.2579], ["H", 0.6667, 0.1667, 0.2579], ["H", 0.8333, 0.5, 0.2579], ["H", 0.0, 0.8333, 0.2579], ["H", 1.0, 0.3333, 0.2579], ["O", 0.7621, 0.8325, 0.7734], ["O", 0.834, 0.4435, 0.8632], ["O", 0.4902, 0.3642, 0.6908], ["Hf", 0.0017, 0.3635, 0.6634], ["O", 0.5855, 0.638, 0.8808], ["O", 0.2319, 0.6606, 0.9051], ["Y", 0.9564, 0.9356, 0.7496], ["Hf", 0.3292, 0.3062, 0.938], ["O", 0.1358, 0.5124, 0.6939], ["Hf", 0.8422, 0.0162, 0.669], ["Y", 0.5753, 0.5578, 0.7202], ["O", 0.7014, 0.8296, 0.9609], ["Hf", 0.263, 0.0372, 0.8862], ["Hf", 0.8376, 0.2207, 0.7665], ["O", 0.3119, 0.6537, 0.9601], ["O", 0.6667, 0.038, 0.7515], ["O", 0.6483, 0.1924, 0.8616], ["Hf", 0.8392, 0.0312, 0.9366], ["Y", 0.9657, 0.5535, 0.7198], ["Hf", 0.4949, 0.1347, 0.7875], ["O", 0.9659, 0.2006, 0.6903], ["O", 0.3262, 0.0163, 0.8459], ["O", 0.6555, 0.9623, 0.6885], ["Hf", 0.3218, 0.3542, 0.7764], ["O", 0.7017, 0.2842, 0.7857], ["Hf", 0.8439, 0.26, 0.8862], ["O", 0.3635, 0.1734, 0.9619], ["O", 0.4507, 0.0964, 0.7472], ["O", 0.6347, 0.2964, 0.6382], ["O", 0.714, 0.5308, 0.9103], ["O", 0.8, 0.6142, 0.6379], ["Y", 0.5259, 0.1494, 0.9374], ["O", 0.7569, 0.5348, 0.7053], ["Hf", 0.1985, 0.0764, 0.8152], ["O", 0.2672, 0.9661, 0.7876], ["O", 0.474, 0.3694, 0.7489], ["O", 0.394, 0.2348, 0.8002], ["O", 0.5487, 0.1654, 0.6985], ["O", 0.0939, 0.5567, 0.8344], ["O", 0.3927, 0.7916, 0.6943], ["O", 0.3158, 0.1994, 0.6424], ["O", 0.5392, 0.7721, 0.9182], ["O", 0.711, 0.2901, 0.9128], ["O", 0.669, 0.3386, 0.9639], ["O", 0.9516, 0.1313, 0.7536], ["Y", 0.0208, 0.8644, 0.9352], ["Y", 0.8612, 0.4566, 0.8171], ["Hf", 0.1367, 0.4034, 0.8236], ["O", 0.7946, 0.1399, 0.9621], ["O", 0.2324, 0.4288, 0.7462], ["O", 0.7388, 0.0448, 0.8975], ["Y", 0.5602, 0.8199, 0.7795], ["O", 0.1919, 0.8786, 0.6397], ["Hf", 0.6638, 0.347, 0.6777], ["O", 0.9487, 0.9503, 0.6971], ["O", 0.1956, 0.3307, 0.9627], ["O", 0.3981, 0.5514, 0.6926], ["O", 0.1748, 0.1201, 0.9135], ["O", 0.8283, 0.9016, 0.8488], ["O", 0.4057, 0.8399, 0.7474], ["O", 0.162, 0.2377, 0.8047], ["Hf", 0.5239, 0.7433, 0.6683], ["Hf", 0.3859, 0.8034, 0.9293], ["O", 0.8649, 0.1773, 0.6403], ["O", 0.2238, 0.2271, 0.6956], ["Hf", 0.6336, 0.3774, 0.8796], ["O", 0.2065, 0.1734, 0.7485], ["O", 0.0185, 0.7812, 0.7476], ["O", 0.2708, 0.4156, 0.8559], ["O", 0.1707, 0.1159, 0.8577], ["Hf", 0.1385, 0.2505, 0.8827], ["O", 0.4844, 0.6541, 0.7481], ["Y", 0.1553, 0.0122, 0.6706], ["O", 0.8539, 0.3816, 0.6837], ["Y", 0.1979, 0.7095, 0.6632], ["O", 0.9649, 0.4597, 0.908], ["O", 0.9875, 0.0149, 0.9601], ["O", 0.0465, 0.727, 0.6887], ["Y", 0.0684, 0.6318, 0.876], ["O", 0.2531, 0.9884, 0.7122], ["O", 0.6743, 0.7316, 0.6904], ["Hf", 0.8207, 0.7975, 0.8133], ["O", 0.5006, 0.4972, 0.9557], ["O", 0.4087, 0.9785, 0.901], ["O", 0.5522, 0.4191, 0.846], ["O", 0.8551, 0.6434, 0.8164], ["O", 0.1615, 0.6554, 0.745], ["Hf", 0.2237, 0.8669, 0.7494], ["O", 0.3741, 0.7149, 0.6383], ["Hf", 0.537, 0.9927, 0.7177], ["Y", 0.1407, 0.4711, 0.9349], ["O", 0.0424, 0.5258, 0.6373], ["O", 0.6016, 0.7031, 0.8179], ["O", 0.0136, 0.9472, 0.7988], ["O", 0.3386, 0.5055, 0.8048], ["O", 0.4812, 0.9619, 0.9602], ["O", 0.5146, 0.8372, 0.8592], ["O", 0.1041, 0.8431, 0.8924], ["Hf", 0.377, 0.2022, 0.7211], ["O", 0.2708, 0.401, 0.9094], ["O", 0.958, 0.3291, 0.7999], ["O", 0.9988, 0.2815, 0.8583], ["O", 0.4905, 0.5379, 0.6404], ["O", 0.4454, 0.2491, 0.9028], ["O", 0.5308, 0.9976, 0.8099], ["Hf", 0.0895, 0.2587, 0.7255], ["O", 0.9765, 0.9799, 0.6418], ["O", 0.1697, 0.8362, 0.9579], ["O", 0.817, 0.8483, 0.9125], ["O", 0.984, 0.489, 0.963], ["O", 0.9828, 0.2219, 0.9131], ["O", 0.6834, 0.864, 0.6397], ["Hf", 0.312, 0.6296, 0.7267], ["Hf", 0.4988, 0.0011, 0.8525], ["Hf", 0.4777, 0.546, 0.8443], ["O", 0.173, 0.3574, 0.6417], ["Hf", 0.8226, 0.4694, 0.9389], ["O", 0.9412, 0.3512, 0.7374], ["Y", 0.8562, 0.7217, 0.6758], ["Hf", 0.3445, 0.3784, 0.6634], ["O", 0.8345, 0.658, 0.9567], ["Hf", 0.6847, 0.8528, 0.8778], ["Hf", 0.6462, 0.6696, 0.9305]]}, "structure_after_r2scan": {"lattice_angstrom": [[9.567, 5.524, 0.0], [-9.567, 5.524, 0.0], [0.0, 0.0, 46.727]], "sites_fractional": [["Ga", 0.0064, 0.51, 0.5986], ["Ga", 0.172, 0.8444, 0.6001], ["Ga", 0.9976, 0.999, 0.6027], ["Ga", 0.1683, 0.3388, 0.6015], ["Ga", 0.3382, 0.6729, 0.6001], ["Ga", 0.3363, 0.1769, 0.6027], ["Ga", 0.5057, 0.5117, 0.6015], ["Ga", 0.6731, 0.8402, 0.6011], ["Ga", 0.5033, 0.0058, 0.5937], ["Ga", 0.6677, 0.3384, 0.6014], ["Ga", 0.8314, 0.6628, 0.6009], ["Ga", 0.8388, 0.1715, 0.6008], ["N", 0.1746, 0.6786, 0.5861], ["N", 0.3393, 0.0128, 0.5865], ["N", 0.1646, 0.1682, 0.5883], ["N", 0.3345, 0.5044, 0.587], ["N", 0.5062, 0.8396, 0.5861], ["N", 0.5018, 0.3417, 0.5876], ["N", 0.6696, 0.6739, 0.5866], ["N", 0.8372, 0.0052, 0.587], ["N", 0.6724, 0.1718, 0.5868], ["N", 0.835, 0.4989, 0.586], ["N", 0.9997, 0.8346, 0.5876], ["N", 0.0036, 0.3388, 0.5868], ["Ga", 0.168, 0.6684, 0.5448], ["Ga", 0.3325, 0.002, 0.5443], ["Ga", 0.1657, 0.1666, 0.546], ["Ga", 0.3333, 0.4998, 0.5453], ["Ga", 0.5011, 0.8326, 0.5442], ["Ga", 0.4998, 0.3346, 0.5458], ["Ga", 0.6668, 0.6672, 0.5452], ["Ga", 0.8343, 0.0005, 0.5454], ["Ga", 0.6695, 0.1693, 0.5445], ["Ga", 0.8333, 0.4998, 0.5448], ["Ga", 0.9991, 0.8334, 0.5456], ["Ga", 0.0011, 0.334, 0.5451], ["N", 0.0, 0.5, 0.5312], ["N", 0.1667, 0.8333, 0.5312], ["N", 0.0, 0.0, 0.5312], ["N", 0.1667, 0.3333, 0.5312], ["N", 0.3333, 0.6667, 0.5312], ["N", 0.3333, 0.1667, 0.5312], ["N", 0.5, 0.5, 0.5312], ["N", 0.6667, 0.8333, 0.5312], ["N", 0.5, 0.0, 0.5312], ["N", 0.6667, 0.3333, 0.5312], ["N", 0.8333, 0.6667, 0.5312], ["N", 0.8333, 0.1667, 0.5312], ["Ga", 0.0, 0.5, 0.4893], ["Ga", 0.1667, 0.8333, 0.4893], ["Ga", 0.0, 0.0, 0.4893], ["Ga", 0.1667, 0.3333, 0.4893], ["Ga", 0.3333, 0.6667, 0.4893], ["Ga", 0.3333, 0.1667, 0.4893], ["Ga", 0.5, 0.5, 0.4893], ["Ga", 0.6667, 0.8333, 0.4893], ["Ga", 0.5, 0.0, 0.4893], ["Ga", 0.6667, 0.3333, 0.4893], ["Ga", 0.8333, 0.6667, 0.4893], ["Ga", 0.8333, 0.1667, 0.4893], ["N", 0.1667, 0.6667, 0.4756], ["N", 0.3333, 1.0, 0.4756], ["N", 0.1667, 0.1667, 0.4756], ["N", 0.3333, 0.5, 0.4756], ["N", 0.5, 0.8333, 0.4756], ["N", 0.5, 0.3333, 0.4756], ["N", 0.6667, 0.6667, 0.4756], ["N", 0.8333, 1.0, 0.4756], ["N", 0.6667, 0.1667, 0.4756], ["N", 0.8333, 0.5, 0.4756], ["N", 0.0, 0.8333, 0.4756], ["N", 1.0, 0.3333, 0.4756], ["Ga", 0.1667, 0.6667, 0.4337], ["Ga", 0.3333, 1.0, 0.4337], ["Ga", 0.1667, 0.1667, 0.4337], ["Ga", 0.3333, 0.5, 0.4337], ["Ga", 0.5, 0.8333, 0.4337], ["Ga", 0.5, 0.3333, 0.4337], ["Ga", 0.6667, 0.6667, 0.4337], ["Ga", 0.8333, 1.0, 0.4337], ["Ga", 0.6667, 0.1667, 0.4337], ["Ga", 0.8333, 0.5, 0.4337], ["Ga", 0.0, 0.8333, 0.4337], ["Ga", 1.0, 0.3333, 0.4337], ["N", 0.0, 0.5, 0.42], ["N", 0.1667, 0.8333, 0.42], ["N", 0.0, 0.0, 0.42], ["N", 0.1667, 0.3333, 0.42], ["N", 0.3333, 0.6667, 0.42], ["N", 0.3333, 0.1667, 0.42], ["N", 0.5, 0.5, 0.42], ["N", 0.6667, 0.8333, 0.42], ["N", 0.5, 0.0, 0.42], ["N", 0.6667, 0.3333, 0.42], ["N", 0.8333, 0.6667, 0.42], ["N", 0.8333, 0.1667, 0.42], ["Ga", 0.0, 0.5, 0.3781], ["Ga", 0.1667, 0.8333, 0.3781], ["Ga", 0.0, 0.0, 0.3781], ["Ga", 0.1667, 0.3333, 0.3781], ["Ga", 0.3333, 0.6667, 0.3781], ["Ga", 0.3333, 0.1667, 0.3781], ["Ga", 0.5, 0.5, 0.3781], ["Ga", 0.6667, 0.8333, 0.3781], ["Ga", 0.5, 0.0, 0.3781], ["Ga", 0.6667, 0.3333, 0.3781], ["Ga", 0.8333, 0.6667, 0.3781], ["Ga", 0.8333, 0.1667, 0.3781], ["N", 0.1667, 0.6667, 0.3644], ["N", 0.3333, 1.0, 0.3644], ["N", 0.1667, 0.1667, 0.3644], ["N", 0.3333, 0.5, 0.3644], ["N", 0.5, 0.8333, 0.3644], ["N", 0.5, 0.3333, 0.3644], ["N", 0.6667, 0.6667, 0.3644], ["N", 0.8333, 1.0, 0.3644], ["N", 0.6667, 0.1667, 0.3644], ["N", 0.8333, 0.5, 0.3644], ["N", 0.0, 0.8333, 0.3644], ["N", 1.0, 0.3333, 0.3644], ["H", 0.3333, 1.0, 0.3426], ["H", 0.1667, 0.1667, 0.3426], ["H", 0.3333, 0.5, 0.3426], ["H", 0.5, 0.8333, 0.3426], ["H", 0.6667, 0.6667, 0.3426], ["H", 0.6667, 0.1667, 0.3426], ["H", 0.8333, 0.5, 0.3426], ["H", 0.0, 0.8333, 0.3426], ["H", 1.0, 0.3333, 0.3426], ["Ga", 0.9975, 0.4964, 0.0019], ["Ga", 0.1662, 0.8288, 0.9972], ["Ga", 0.9955, 0.9985, 0.9997], ["Ga", 0.1661, 0.3263, 0.0016], ["Ga", 0.3286, 0.6601, 0.9993], ["Ga", 0.3328, 0.1589, 0.0013], ["Ga", 0.4966, 0.4944, 0.9981], ["Ga", 0.6676, 0.8281, 0.9997], ["Ga", 0.4953, 0.9873, 0.9996], ["Ga", 0.6627, 0.3292, 0.0032], ["Ga", 0.8314, 0.662, 0.9983], ["Ga", 0.8258, 0.161, 0.0006], ["N", 0.165, 0.6642, 0.0137], ["N", 0.3315, 0.992, 0.0136], ["N", 0.1653, 0.1591, 0.0141], ["N", 0.3332, 0.4965, 0.0134], ["N", 0.4987, 0.8243, 0.0132], ["N", 0.4956, 0.3311, 0.0142], ["N", 0.664, 0.6584, 0.0126], ["N", 0.8303, 0.9964, 0.0144], ["N", 0.6587, 0.1588, 0.0143], ["N", 0.8311, 0.4983, 0.0144], ["N", 0.9974, 0.8299, 0.0119], ["N", 0.9975, 0.327, 0.0136], ["Ga", 0.1671, 0.6675, 0.0553], ["Ga", 0.3329, 0.9983, 0.0553], ["Ga", 0.1662, 0.1652, 0.0557], ["Ga", 0.3343, 0.5004, 0.0552], ["Ga", 0.5, 0.8321, 0.0552], ["Ga", 0.499, 0.3339, 0.0558], ["Ga", 0.6664, 0.6652, 0.0548], ["Ga", 0.8331, 0.9994, 0.0556], ["Ga", 0.6653, 0.1649, 0.0558], ["Ga", 0.8334, 0.501, 0.0559], ["Ga", 0.9999, 0.8328, 0.0544], ["Ga", 0.9996, 0.3323, 0.0556], ["N", 0.0, 0.5, 0.0693], ["N", 0.1667, 0.8333, 0.0693], ["N", 0.0, 0.0, 0.0693], ["N", 0.1667, 0.3333, 0.0693], ["N", 0.3333, 0.6667, 0.0693], ["N", 0.3333, 0.1667, 0.0693], ["N", 0.5, 0.5, 0.0693], ["N", 0.6667, 0.8333, 0.0693], ["N", 0.5, 0.0, 0.0693], ["N", 0.6667, 0.3333, 0.0693], ["N", 0.8333, 0.6667, 0.0693], ["N", 0.8333, 0.1667, 0.0693], ["Ga", 0.0, 0.5, 0.1112], ["Ga", 0.1667, 0.8333, 0.1112], ["Ga", 0.0, 0.0, 0.1112], ["Ga", 0.1667, 0.3333, 0.1112], ["Ga", 0.3333, 0.6667, 0.1112], ["Ga", 0.3333, 0.1667, 0.1112], ["Ga", 0.5, 0.5, 0.1112], ["Ga", 0.6667, 0.8333, 0.1112], ["Ga", 0.5, 0.0, 0.1112], ["Ga", 0.6667, 0.3333, 0.1112], ["Ga", 0.8333, 0.6667, 0.1112], ["Ga", 0.8333, 0.1667, 0.1112], ["N", 0.1667, 0.6667, 0.1249], ["N", 0.3333, 1.0, 0.1249], ["N", 0.1667, 0.1667, 0.1249], ["N", 0.3333, 0.5, 0.1249], ["N", 0.5, 0.8333, 0.1249], ["N", 0.5, 0.3333, 0.1249], ["N", 0.6667, 0.6667, 0.1249], ["N", 0.8333, 1.0, 0.1249], ["N", 0.6667, 0.1667, 0.1249], ["N", 0.8333, 0.5, 0.1249], ["N", 0.0, 0.8333, 0.1249], ["N", 1.0, 0.3333, 0.1249], ["Ga", 0.1667, 0.6667, 0.1667], ["Ga", 0.3333, 1.0, 0.1667], ["Ga", 0.1667, 0.1667, 0.1667], ["Ga", 0.3333, 0.5, 0.1667], ["Ga", 0.5, 0.8333, 0.1667], ["Ga", 0.5, 0.3333, 0.1667], ["Ga", 0.6667, 0.6667, 0.1667], ["Ga", 0.8333, 1.0, 0.1667], ["Ga", 0.6667, 0.1667, 0.1667], ["Ga", 0.8333, 0.5, 0.1667], ["Ga", 0.0, 0.8333, 0.1667], ["Ga", 1.0, 0.3333, 0.1667], ["N", 0.0, 0.5, 0.1804], ["N", 0.1667, 0.8333, 0.1804], ["N", 0.0, 0.0, 0.1804], ["N", 0.1667, 0.3333, 0.1804], ["N", 0.3333, 0.6667, 0.1804], ["N", 0.3333, 0.1667, 0.1804], ["N", 0.5, 0.5, 0.1804], ["N", 0.6667, 0.8333, 0.1804], ["N", 0.5, 0.0, 0.1804], ["N", 0.6667, 0.3333, 0.1804], ["N", 0.8333, 0.6667, 0.1804], ["N", 0.8333, 0.1667, 0.1804], ["Ga", 0.0, 0.5, 0.2223], ["Ga", 0.1667, 0.8333, 0.2223], ["Ga", 0.0, 0.0, 0.2223], ["Ga", 0.1667, 0.3333, 0.2223], ["Ga", 0.3333, 0.6667, 0.2223], ["Ga", 0.3333, 0.1667, 0.2223], ["Ga", 0.5, 0.5, 0.2223], ["Ga", 0.6667, 0.8333, 0.2223], ["Ga", 0.5, 0.0, 0.2223], ["Ga", 0.6667, 0.3333, 0.2223], ["Ga", 0.8333, 0.6667, 0.2223], ["Ga", 0.8333, 0.1667, 0.2223], ["N", 0.1667, 0.6667, 0.236], ["N", 0.3333, 1.0, 0.236], ["N", 0.1667, 0.1667, 0.236], ["N", 0.3333, 0.5, 0.236], ["N", 0.5, 0.8333, 0.236], ["N", 0.5, 0.3333, 0.236], ["N", 0.6667, 0.6667, 0.236], ["N", 0.8333, 1.0, 0.236], ["N", 0.6667, 0.1667, 0.236], ["N", 0.8333, 0.5, 0.236], ["N", 0.0, 0.8333, 0.236], ["N", 1.0, 0.3333, 0.236], ["H", 0.3333, 1.0, 0.2579], ["H", 0.1667, 0.1667, 0.2579], ["H", 0.3333, 0.5, 0.2579], ["H", 0.5, 0.8333, 0.2579], ["H", 0.6667, 0.6667, 0.2579], ["H", 0.6667, 0.1667, 0.2579], ["H", 0.8333, 0.5, 0.2579], ["H", 0.0, 0.8333, 0.2579], ["H", 1.0, 0.3333, 0.2579], ["O", 0.7414, 0.8117, 0.7732], ["O", 0.8231, 0.4299, 0.8631], ["O", 0.4888, 0.3611, 0.6911], ["Hf", 0.0031, 0.3693, 0.6634], ["O", 0.574, 0.6229, 0.8815], ["O", 0.2222, 0.6516, 0.9052], ["Y", 0.9372, 0.9269, 0.7512], ["Hf", 0.3207, 0.2978, 0.9377], ["O", 0.1288, 0.521, 0.6937], ["Hf", 0.8383, 0.0216, 0.6695], ["Y", 0.5653, 0.5501, 0.7211], ["O", 0.6958, 0.8217, 0.9611], ["Hf", 0.2543, 0.0277, 0.8856], ["Hf", 0.8164, 0.2138, 0.7659], ["O", 0.3038, 0.6452, 0.9601], ["O", 0.6517, 0.0221, 0.7517], ["O", 0.6386, 0.1767, 0.862], ["Hf", 0.8308, 0.0207, 0.9366], ["Y", 0.9561, 0.5601, 0.7188], ["Hf", 0.4736, 0.1136, 0.7905], ["O", 0.9692, 0.2086, 0.6902], ["O", 0.3223, 0.0124, 0.8456], ["O", 0.6511, 0.9674, 0.6882], ["Hf", 0.306, 0.3403, 0.7759], ["O", 0.6784, 0.2537, 0.792], ["Hf", 0.8329, 0.247, 0.8859], ["O", 0.3568, 0.1673, 0.9619], ["O", 0.4426, 0.0858, 0.7496], ["O", 0.6313, 0.2926, 0.6386], ["O", 0.7071, 0.5206, 0.9103], ["O", 0.7936, 0.6106, 0.6375], ["Y", 0.5165, 0.1403, 0.9373], ["O", 0.7507, 0.5391, 0.7034], ["Hf", 0.1794, 0.0633, 0.815], ["O", 0.2478, 0.949, 0.7887], ["O", 0.4599, 0.3574, 0.7486], ["O", 0.374, 0.2207, 0.8001], ["O", 0.5514, 0.1691, 0.7007], ["O", 0.0825, 0.5431, 0.8347], ["O", 0.389, 0.7827, 0.6947], ["O", 0.315, 0.1949, 0.6415], ["O", 0.5306, 0.7594, 0.9189], ["O", 0.7026, 0.2798, 0.9128], ["O", 0.6625, 0.3293, 0.9639], ["O", 0.9377, 0.1326, 0.7507], ["Y", 0.015, 0.8573, 0.9345], ["Y", 0.8479, 0.4416, 0.8164], ["Hf", 0.1212, 0.3891, 0.823], ["O", 0.7902, 0.132, 0.9622], ["O", 0.2086, 0.402, 0.7434], ["O", 0.7289, 0.0311, 0.8977], ["Y", 0.541, 0.8044, 0.7798], ["O", 0.2028, 0.8829, 0.6383], ["Hf", 0.6633, 0.3477, 0.678], ["O", 0.9468, 0.9622, 0.6988], ["O", 0.1891, 0.3238, 0.9626], ["O", 0.3876, 0.5401, 0.6924], ["O", 0.1668, 0.1094, 0.9134], ["O", 0.8134, 0.8844, 0.8488], ["O", 0.3923, 0.8267, 0.7474], ["O", 0.1424, 0.2211, 0.8031], ["Hf", 0.517, 0.7368, 0.6688], ["Hf", 0.3785, 0.7934, 0.9291], ["O", 0.8642, 0.1795, 0.6403], ["O", 0.2289, 0.2078, 0.6943], ["Hf", 0.6251, 0.3665, 0.8796], ["O", 0.1949, 0.1441, 0.7479], ["O", 0.0122, 0.7832, 0.7445], ["O", 0.2572, 0.3976, 0.8553], ["O", 0.1551, 0.1002, 0.8575], ["Hf", 0.1258, 0.2369, 0.8824], ["O", 0.4596, 0.6302, 0.7494], ["Y", 0.1501, 0.9953, 0.6711], ["O", 0.8547, 0.3869, 0.6827], ["Y", 0.1968, 0.7136, 0.6635], ["O", 0.9561, 0.4484, 0.9079], ["O", 0.9813, 0.0065, 0.9599], ["O", 0.0405, 0.745, 0.6852], ["Y", 0.0564, 0.6198, 0.8757], ["O", 0.2711, 0.9756, 0.7105], ["O", 0.6637, 0.7318, 0.6932], ["Hf", 0.801, 0.7792, 0.8133], ["O", 0.494, 0.4884, 0.956], ["O", 0.3991, 0.9675, 0.9009], ["O", 0.5396, 0.4061, 0.8465], ["O", 0.8397, 0.6283, 0.8161], ["O", 0.1484, 0.6473, 0.745], ["Hf", 0.2153, 0.8597, 0.7496], ["O", 0.3698, 0.7113, 0.6384], ["Hf", 0.5244, 0.9839, 0.7181], ["Y", 0.1327, 0.4623, 0.9346], ["O", 0.0446, 0.53, 0.637], ["O", 0.5832, 0.6855, 0.8183], ["O", 0.9927, 0.932, 0.7989], ["O", 0.3208, 0.4887, 0.804], ["O", 0.4747, 0.9536, 0.96], ["O", 0.5013, 0.8206, 0.8606], ["O", 0.0969, 0.8336, 0.8919], ["Hf", 0.3831, 0.1926, 0.7208], ["O", 0.2602, 0.3891, 0.9089], ["O", 0.9499, 0.3224, 0.7981], ["O", 0.9849, 0.2657, 0.8577], ["O", 0.4895, 0.5325, 0.6406], ["O", 0.4371, 0.239, 0.9029], ["O", 0.5078, 0.9691, 0.8109], ["Hf", 0.0922, 0.2237, 0.7231], ["O", 0.9716, 0.9739, 0.6427], ["O", 0.1629, 0.8316, 0.9582], ["O", 0.8092, 0.8372, 0.9125], ["O", 0.9776, 0.482, 0.963], ["O", 0.9732, 0.2108, 0.9129], ["O", 0.6823, 0.8575, 0.6407], ["Hf", 0.2959, 0.6158, 0.7264], ["Hf", 0.4873, 0.9852, 0.8535], ["Hf", 0.4639, 0.5317, 0.8453], ["O", 0.1729, 0.3564, 0.6421], ["Hf", 0.8152, 0.4591, 0.9388], ["O", 0.8561, 0.3635, 0.742], ["Y", 0.8415, 0.7255, 0.6745], ["Hf", 0.3441, 0.3702, 0.6629], ["O", 0.828, 0.6491, 0.9568], ["Hf", 0.6734, 0.8385, 0.8783], ["Hf", 0.6403, 0.6587, 0.9308]]}, "definitions": "The barrier for holes is the channel's valence edge less the insulator's, and that for electrons is the insulator's conduction edge less the channel's. By our own rule, the glass's valence edge passes over one filled level for every 20 anions, which in oxides usually puts it 0.2 to 0.7 eV under the highest, and with nitrogen can put it further. Its conduction edge passes over up to as many empty levels that are spread over fewer than ten atoms.", "run_times": ["r²SCAN and HSE06 on the channel's crystal (4 atoms): 11 s on 16 vCPUs (Intel Xeon).", "melt, quench and vibrations of the glass with PET-MAD, 6 runs (97 atoms): 1,533 to 2,542 s each on 4 vCPUs (AMD EPYC).", "r²SCAN relaxation of the glass in the DFT code, 6 runs (97 atoms): 140 to 791 s each on 16 vCPUs (AMD EPYC, Intel Xeon).", "levels of the glass in the DFT code, once with HSE06 and twice with dielectric-dependent PBE0, 6 runs (97 atoms): 467 to 721 s each on 16 vCPUs (AMD EPYC, Intel Xeon).", "melt and quench of the insulator on the channel with PET-MAD, 10 runs (291 atoms): 1,187 to 2,361 s each on 16 vCPUs (AMD EPYC, Intel Xeon).", "r²SCAN relaxation of the stack in the DFT code, 10 runs (381 atoms): 486 to 1,016 s each on 16 vCPUs (AMD EPYC, Intel Xeon)."]}